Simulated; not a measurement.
{"conductor": "Rh (fcc)", "grain_boundary": "asymmetric 38.8° boundary (-8 -11 10)/(16 -5 -2) (Σ95)", "series": ["Asymmetric high-angle grain boundaries in Rh (fcc)", "The asymmetric 38.8° boundary (-8 -11 10)/(16 -5 -2) (Σ95) in cubic conductors"], "method_of_the_energies": "Plane-wave PAW DFT in our DFT code, at 0 K, without vibrations or spin–orbit coupling. The periodic cell has 273 atoms, and two boundaries about 16 Å apart, which an inversion makes alike. r²SCAN relaxed its atoms (to 0.015 eV/Å, on a coarser mesh, and without the program's test for saddles) and its third vector. The energies are single points on a mesh of 18 k-points in the whole zone, in a single layer along the normal, with a Gaussian smearing of 0.15 eV extrapolated to none, and with the search for lower electronic states on. Those in PBEsol and RPBE are on r²SCAN's structures, scaled evenly to each method's own bulk volume. The plane waves fade out smoothly around 450 eV in r²SCAN, 450 eV in PBEsol and 450 eV in RPBE. The boundary's energy is the excess over the perfect crystal, on the same k-points in the plane, so that much of their error cancels.", "method_of_the_resistance": "Landauer transmission at zero bias between two semi-infinite perfect crystals, from plane-wave PAW DFT in our DFT code, in r²SCAN, PBEsol and LAK (the meta-GGA of Lebeda, Aschebrock and Kümmel), all on one structure. The junction's potential comes from a slab of 403 atoms, with about 15 Å or more of each crystal, k-points that span 38 Å or more, a Gaussian smearing of 0.1 eV and no search for lower electronic states. Each crystal's potential comes from a bulk run of its own. The plane waves fade out smoothly around 450 eV in r²SCAN, 360 eV in PBEsol and 570 eV in LAK. The conductance per area, G, is averaged over the electrons' energies at 300 K, with the atoms at rest, and is summed over 44 inequivalent k-points in r²SCAN, on a fixed mesh of 14×6. With G₁ and G₂ the perfect crystals' ballistic conductances, the specific resistance is 1/G − (1/G₁ + 1/G₂)/2, a formula that takes the arriving electrons' directions to be randomised. 1 fΩ m² is 10⁻¹⁵ Ω m². The junction is one boundary of the periodic cell, cut midway to the next on each side, and not relaxed again. The program's second, refined self-consistent run was left out.", "structure_found_by": "Learned potentials only proposed the structures. 2 independent searches, and one more from their best, made 1,589 trials on the learned NEP89 and PET-MAD-XS, many with annealing, that varied the grains' slide and the boundary's number of atoms. The learned PET-MAD ranked the best. r²SCAN relaxed 5 candidates, and this is the lowest that ended soundly, as the relaxation's mesh ranked them. No larger repeat was tried, and the search kept the boundary to a layer about 10 Å thick.", "tests": "These tests began from our usual meshes, which have a single layer of k-points along the normal. We tested one randomly drawn high-angle boundary in each of nine conductors, in r²SCAN. Grains about 1.7 times as thick changed the energy by at most 3%. Outside MoSi2, they changed the resistance by 4% in Cu and by under 2% in the rest. In six, 18 Å of each crystal in place of 11, and a finer sum over k-points, each changed the resistance by under 1%. MoSi2's changed by 7% with a longer slab and by 2% with a finer sum. Searches twice as long, from other seeds, changed the energy by at most 1.9% for eight boundaries in elemental metals and eight in compounds, but two of their resistances by 5 and 9%. For one boundary each in CoAl, RhAl, IrAl, NiSi and NiSi2, 22 Å of each crystal in place of 15 changed the resistance by at most 0.4%, though a crystal's potential had strayed by up to 0.5 eV. On 15 ordered grain boundaries in 11 conductors, 25 Å of each crystal in the slab changed the resistance by at most 0.5%. As a second code, SIESTA with TBtrans repeated 21 of our smaller general boundaries and faults in PBEsol, on the same structures and by the same formula. Of those, 9 had guests, and all were drawn at random. Our DFT code's whole resistance differed from SIESTA's by a median 0.9%, and by at most 19%.", "lab_check": "This method missed its lab check. As a share of what measured polycrystals show for each boundary crossed, which is itself uncertain by up to twofold, the median resistance of three to five clean general boundaries was about 110% in Al, 30% in Cu and 30% in Ni. Against less certain measurements it was about 110% in Ag, 50% in Au and 90% in Mo. In Zn the search gave too few boundaries to compare. Earlier studies by this method missed too, as real boundaries in bulk metals resisted more than the calculated ones. These energies haven't been compared with measurements.", "geometry": {"chosen": "At random, from the boundaries with unlike planes on the two sides that fit a small periodic cell, are turned by over 15° and lie over 10° from a symmetric one, leaving out those near Σ3 to Σ11. It stands for a general boundary, but isn't a draw from a real film's.", "lower grain": {"plane": "(-8 -11 10)", "along_x": "[-1 -2 -3]"}, "upper grain": {"plane": "(16 -5 -2)", "along_x": "[-1 -2 -3]"}, "disorientation_deg": 38.8, "that_smallest_equivalent_rotation's_axis_from_the_boundary's_normal_deg": 90, "sigma": 95, "largest_strain_of_either_grain_in_the_plane_percent": 0.0, "r²SCAN_lattice_constants_A": [3.801, 3.801, 3.801]}, "doubts": ["Some of these results are doubtful; see the notes after them."], "energy_J_m2": {"r²SCAN": 1.64, "PBEsol": 1.82, "RPBE": 1.48}, "resistance": {"r²SCAN": {"specific_resistance_fOhm_m2": 0.445, "conductance_per_fOhm_m2": 1.134, "perfect_crystal's_ballistic_conductance_per_fOhm_m2": {"lower grain": 2.22, "upper grain": 2.36}, "percent_of_channels_reflected": {"lower grain": 49.0, "upper grain": 51.9}, "percent_that_must_reflect_for_want_of_a_channel_at_the_same_wavevector_of_this_cell": {"lower grain": 1.0, "upper grain": 6.0}, "change_in_the_resistance_on_every_other_k_point_percent": -0.3}, "PBEsol": {"specific_resistance_fOhm_m2": 0.45, "conductance_per_fOhm_m2": 1.125, "perfect_crystal's_ballistic_conductance_per_fOhm_m2": {"lower grain": 2.21, "upper grain": 2.35}, "percent_of_channels_reflected": {"lower grain": 49.1, "upper grain": 52.1}, "percent_that_must_reflect_for_want_of_a_channel_at_the_same_wavevector_of_this_cell": {"lower grain": 1.0, "upper grain": 6.0}, "change_in_the_resistance_on_every_other_k_point_percent": -0.5}, "LAK": {"specific_resistance_fOhm_m2": 0.438, "conductance_per_fOhm_m2": 1.148, "perfect_crystal's_ballistic_conductance_per_fOhm_m2": {"lower grain": 2.24, "upper grain": 2.38}, "percent_of_channels_reflected": {"lower grain": 48.8, "upper grain": 51.7}, "percent_that_must_reflect_for_want_of_a_channel_at_the_same_wavevector_of_this_cell": {"lower grain": 1.0, "upper grain": 6.0}, "change_in_the_resistance_on_every_other_k_point_percent": -0.1}}, "its_range_across_methods_as_percent_of_their_mean": 2.8, "resistivity_that_one_such_boundary_across_a_line_every_10_nm_would_add_uOhm_cm": {"r²SCAN": 4.45, "PBEsol": 4.5, "LAK": 4.38}, "resistance_over_that_of_a_wall_that_scatters_every_electron_at_random": {"r²SCAN": 1.0, "PBEsol": 1.0, "LAK": 1.0}, "copper_by_the_same_methods": {"of": "the same boundary", "specific_resistance_fOhm_m2": {"r²SCAN": 0.206, "PBEsol": 0.206, "LAK": 0.211}, "this_one's_over_that": {"r²SCAN": 2.2, "PBEsol": 2.2, "LAK": 2.1}}, "another_form_of_this_boundary": {"about": "In r²SCAN, the highest form on which one of the searches ended, as the relaxation's mesh ranked them.", "energy_J_m2": 1.67, "specific_resistance_fOhm_m2": 0.431}, "the_boundary": {"about": "In r²SCAN, against the perfect crystal with as many atoms. An atom is disturbed if its dozen or so nearest neighbours lie, as a root mean square, over 0.27 Å from their places on either side.", "repeat's_area_A2": 121.9, "excess_volume_A3_per_A2": 0.35, "disturbed_atoms_per_nm2": 35.3, "thickness_of_their_layer_A": 5.6, "change_in_pairs_within_3.24_A_per_nm2": {"Rh–Rh": -23.8}, "shortest_distances_A": {"Rh–Rh": {"here": 2.38, "in_the_bulk": 2.69}}, "roomiest_hole's_distance_to_its_atoms_A": {"here": 2.19, "in_the_bulk": 1.9}}, "structure": {"repeat_in_the_plane_A": [[7.1103, 0.0, 0.0], [-3.0473, 17.148, 0.0]], "lower_crystal": {"fills_the_heights_below_A": 0.0, "vectors_A": [[-7.1103, 0.0, 0.0], [3.0473, -17.148, 0.0], [2.5394, 0.8724, 0.1126]], "atoms_A": [["Rh", 4.317, 8.138, -0.056]]}, "atoms_between_A": [["Rh", -0.254, 9.011, 0.058], ["Rh", 2.284, 9.897, 0.158], ["Rh", 4.822, 10.763, 0.249], ["Rh", 0.25, 11.647, 0.387], ["Rh", 2.792, 12.521, 0.487], ["Rh", -1.774, 13.379, 0.585], ["Rh", 0.758, 14.259, 0.738], ["Rh", 3.297, 15.13, 0.822], ["Rh", -1.27, 15.996, 0.94], ["Rh", 1.266, 16.858, 1.081], ["Rh", 6.851, 0.586, 1.199], ["Rh", 2.295, 1.456, 1.304], ["Rh", 4.827, 2.315, 1.444], ["Rh", 0.237, 3.186, 1.543], ["Rh", 2.802, 4.057, 1.644], ["Rh", 5.331, 4.931, 1.78], ["Rh", 0.766, 5.798, 1.878], ["Rh", 3.309, 6.675, 1.973], ["Rh", -1.273, 7.555, 2.095], ["Rh", 1.279, 8.427, 2.176], ["Rh", 3.818, 9.312, 2.278], ["Rh", -0.763, 10.185, 2.381], ["Rh", 1.785, 11.069, 2.514], ["Rh", 4.333, 11.919, 2.608], ["Rh", -0.241, 12.815, 2.748], ["Rh", 2.294, 13.682, 2.856], ["Rh", -2.274, 14.538, 2.936], ["Rh", 0.24, 15.422, 3.121], ["Rh", 2.767, 16.297, 3.214], ["Rh", 1.264, 0.019, 3.313], ["Rh", 3.799, 0.873, 3.459], ["Rh", 6.332, 1.738, 3.634], ["Rh", 1.747, 2.622, 3.655], ["Rh", 4.323, 3.502, 3.816], ["Rh", -0.259, 4.363, 3.922], ["Rh", 2.29, 5.214, 3.999], ["Rh", 4.817, 6.109, 4.138], ["Rh", 0.25, 6.987, 4.222], ["Rh", 2.804, 7.885, 4.288], ["Rh", 5.333, 8.742, 4.43], ["Rh", 0.758, 9.614, 4.479], ["Rh", 3.327, 10.508, 4.638], ["Rh", -1.247, 11.376, 4.735], ["Rh", 1.291, 12.267, 4.894], ["Rh", 3.848, 13.068, 4.939], ["Rh", -0.761, 13.989, 5.172], ["Rh", 4.276, 15.696, 5.207], ["Rh", 1.758, 14.857, 5.26], ["Rh", -0.253, 16.566, 5.49], ["Rh", 3.239, 2.074, 5.703], ["Rh", 0.75, 1.191, 5.75], ["Rh", 5.306, 0.283, 5.775], ["Rh", 1.299, 3.77, 6.054], ["Rh", 5.798, 2.873, 6.081], ["Rh", 1.885, 6.422, 6.225], ["Rh", -0.825, 5.498, 6.238], ["Rh", 3.791, 4.65, 6.306], ["Rh", 4.351, 7.323, 6.489], ["Rh", -0.237, 8.251, 6.532], ["Rh", 2.27, 9.083, 6.58], ["Rh", 0.337, 10.804, 6.75], ["Rh", 4.861, 9.983, 6.822], ["Rh", 2.814, 11.695, 7.08], ["Rh", 3.439, 14.236, 7.18], ["Rh", -1.722, 12.572, 7.216], ["Rh", 0.781, 13.482, 7.322], ["Rh", -2.018, 16.376, 7.445], ["Rh", 4.175, 1.56, 7.846], ["Rh", 0.564, 16.077, 7.991], ["Rh", 0.482, 6.466, 8.189], ["Rh", -0.016, 3.872, 8.216], ["Rh", 6.701, 1.216, 8.348], ["Rh", 3.594, 8.626, 8.579], ["Rh", 3.081, 6.047, 8.591], ["Rh", 2.574, 3.463, 8.742], ["Rh", -0.59, 10.937, 8.939], ["Rh", 3.024, 15.795, 8.973], ["Rh", -1.011, 8.33, 9.101], ["Rh", 2.107, 0.804, 9.234], ["Rh", 2.523, 13.091, 9.275], ["Rh", 5.529, 5.61, 9.368], ["Rh", 2.018, 10.511, 9.436], ["Rh", -1.46, 15.278, 9.631], ["Rh", 5.108, 3.018, 9.702], ["Rh", -2.066, 12.758, 9.924], ["Rh", 1.556, 7.896, 9.956], ["Rh", 4.597, 0.396, 10.105], ["Rh", 1.081, 5.201, 10.267], ["Rh", 4.56, 10.103, 10.375], ["Rh", 1.017, 14.909, 10.416], ["Rh", 0.58, 2.617, 10.473], ["Rh", 4.098, 7.423, 10.735], ["Rh", 0.505, 12.334, 10.774], ["Rh", 0.053, 0.045, 10.845], ["Rh", 3.585, 4.828, 10.98], ["Rh", 0.031, 9.703, 11.13], ["Rh", 3.589, 14.553, 11.216], ["Rh", 3.079, 2.255, 11.281], ["Rh", -0.491, 7.064, 11.455], ["Rh", 3.055, 11.93, 11.559], ["Rh", -0.477, 16.775, 11.633], ["Rh", 6.119, 4.457, 11.753], ["Rh", 2.558, 9.332, 11.929], ["Rh", -0.998, 14.146, 12.008], ["Rh", 5.633, 1.851, 12.077], ["Rh", 2.064, 6.676, 12.263], ["Rh", -1.514, 11.549, 12.344], ["Rh", 2.057, 16.373, 12.454], ["Rh", 1.551, 4.045, 12.585], ["Rh", 5.103, 8.908, 12.7], ["Rh", 1.534, 13.768, 12.798], ["Rh", 1.048, 1.463, 12.891], ["Rh", 4.597, 6.261, 13.053], ["Rh", 1.032, 11.147, 13.133], ["Rh", -2.515, 16.0, 13.221], ["Rh", 4.089, 3.668, 13.349], ["Rh", 0.524, 8.502, 13.486], ["Rh", 4.074, 13.374, 13.57], ["Rh", 3.573, 1.074, 13.652], ["Rh", 0.023, 5.895, 13.815], ["Rh", 3.579, 10.759, 13.936], ["Rh", 0.014, 15.603, 14.002], ["Rh", -0.488, 3.293, 14.124], ["Rh", 3.068, 8.132, 14.263], ["Rh", -0.488, 12.979, 14.384], ["Rh", 6.109, 0.681, 14.444], ["Rh", 2.559, 5.503, 14.602], ["Rh", -1.0, 10.363, 14.699], ["Rh", 2.561, 15.214, 14.822], ["Rh", 2.06, 2.891, 14.946], ["Rh", 5.604, 7.731, 15.047], ["Rh", 2.055, 12.598, 15.149], ["Rh", 1.542, 0.292, 15.256], ["Rh", 5.103, 5.107, 15.411], ["Rh", 1.538, 9.973, 15.48], ["Rh", -2.013, 14.826, 15.584], ["Rh", 4.591, 2.51, 15.717]], "upper_crystal": {"fills_the_heights_above_A": 15.773, "vectors_A": [[-7.1103, 0.0, 0.0], [3.0473, -17.148, 0.0], [-3.5552, 4.8436, 0.1126]], "atoms_A": [["Rh", 4.591, 2.51, 15.717]]}}, "notes_on_the_results": {"doubts": ["Fewer than two of the independent searches ended on a form that r²SCAN puts within 0.03 J/m² of this one, so a lower one may well exist."]}, "run_times": ["r²SCAN relaxation of the bulk, in our DFT code (1 atoms): 8 s on 16 vCPUs (AMD EPYC).", "search for the boundary's low forms, on the learned potentials NEP89, PET-MAD-XS and PET-MAD, 3 runs: 2,287 to 2,335 s each on 32 vCPUs (AMD EPYC).", "r²SCAN relaxation of a form of the boundary, in our DFT code, 5 runs (270 to 277 atoms): 222 to 924 s each on 32 vCPUs (AMD EPYC, AMD EPYC 9755, Intel Xeon).", "r²SCAN single points of the grains' perfect crystals, in our DFT code (1 atoms): 13 s on 16 vCPUs (Intel Xeon).", "r²SCAN single point of the bicrystal, in our DFT code, 2 runs (270 to 273 atoms): 147 to 161 s each on one H100.", "r²SCAN single points of the grains' perfect crystals, in our DFT code (1 atoms): 13 s on one H100.", "PBEsol relaxation of the bulk, in our DFT code (1 atoms): 6 s on 16 vCPUs (AMD EPYC).", "PBEsol single point of the bicrystal, in our DFT code (273 atoms): 85 s on one H100.", "PBEsol single points of the grains' perfect crystals, in our DFT code (1 atoms): 13 s on one H100.", "RPBE relaxation of the bulk, in our DFT code (1 atoms): 6 s on 16 vCPUs (AMD EPYC).", "RPBE single point of the bicrystal, in our DFT code (273 atoms): 89 s on one H100.", "RPBE single points of the grains' perfect crystals, in our DFT code (1 atoms): 17 s on 16 vCPUs (AMD EPYC 9R45).", "r²SCAN transmission in our DFT code, 2 runs (402 to 403 atoms): 462 to 480 s each on one H100.", "PBEsol transmission in our DFT code (403 atoms): 391 s on one H100.", "LAK transmission in our DFT code (403 atoms): 970 s on one H100."]}